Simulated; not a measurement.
{"formula": "NiPtCu", "space_group": "I4mm", "property": "Bader charges", "method": {"name": "r²SCAN, with Bader's analysis of the density", "program": "our DFT code", "known_error": "In our tests on over 100 crystals, our DFT code's and VASP's mean charges of an element differed by 0.01 e in the median, and by about 0.3 e at most, in perchlorates, where our DFT code's match a calculation with all the electrons."}, "notes": ["A Bader charge is not an oxidation state: in a salt it's usually smaller, and in an alloy it also counts how the atoms share the space.", "Our own script averages the atoms' charges, and gives any maximum of the density on a bond between two like atoms of a non-metal or metalloid to those atoms.", "Electrons between the atoms, as in an electride, count as an atom's unless the density has a maximum there.", "The values leave out spin–orbit coupling.", "The remaining notes are on the crystal's structure and ground state.", "r²SCAN can give a metal moments that are too large, or that the real one lacks, and can choose the wrong order."], "caution": "The crystal's structure or ground state is in some doubt; see the notes after the results.", "values": {"mean_charges_e": {"Ni": 0.23, "Pt": -0.41, "Cu": 0.19}, "mean_basin_volumes_Å3": {"Ni": 10.6, "Pt": 16.3, "Cu": 10.8}}, "structure": {"cell": {"a": 2.7, "c": 10.342}, "sites": [["Ni", "2a", 0, 0, 0], ["Pt", "2a", 0, 0, 0.3311], ["Cu", "2a", 0, 0, 0.6541]], "relaxed_in": "r²SCAN", "starting_structure": "a calculated one from the Alexandria database"}, "ground_state": {"method": "r²SCAN", "program": "our DFT code", "energy_above_hull_meV_per_atom": 87, "magnetic_order": "ferromagnetic", "kind_of_order_is_decided_in_this_method": false}, "notes_on_the_results": {"notes": ["The remaining notes are on the crystal's structure and ground state.", "The magnetic order is undecided, since the lowest states are too close to rank with confidence."]}, "run_times": {"this_property": ["Our DFT code, r²SCAN single point with Bader charges (3 atoms, 6,400 k-points, spin-polarised): 2.8 min on 4 vCPUs (Intel Xeon)."]}}